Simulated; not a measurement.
{"formula": "Mg2Pd3Si", "space_group": "R-3m", "property": "electric field gradients and quadrupole couplings", "method": {"name": "r²SCAN", "program": "our DFT code", "known_error": "In our tests on 74 crystals, 83 quadrupole couplings of various elements lay typically 10% from the measured ones, and within 25% four times in five, though small ones can be far off."}, "notes": ["The gradients are for atoms at rest. Vzz is the tensor's principal value of largest size. A coupling is the size of eQVzz/h, for the isotope's tabulated quadrupole moment Q (Stone, IAEA, INDC(NDS)-0833, 2021).", "The gradient at Pd is what is left of large parts that cancel. In our repeats of gradients over 0.3 × 10²¹ V/m² that passed our other checks, our DFT code's and VASP's sizes differed by over a quarter at 3 of 36 sites of Pd and 12 of 55 of Pt."], "caution": "Some of these results are doubtful; see the notes after them.", "values": {"sites": {"Mg": {"Vzz_1e21_V_per_m2": -0.77, "asymmetry": 0.0, "Vzz_axis": "along c (towards a neighbouring Mg)", "isotope": "25Mg", "quadrupole_coupling_size_MHz": 3.73, "highest_NQR_line_MHz": 1.12}, "Pd": {"Vzz_1e21_V_per_m2": -10.9, "asymmetry": 0.83, "isotope": "105Pd", "quadrupole_coupling_size_MHz": 174, "highest_NQR_line_MHz": 47.3}, "Si": {"Vzz_1e21_V_per_m2": -3.97, "asymmetry": 0.0}}}, "structure": {"cell": {"a": 5.427, "c": 11.268}, "sites": [["Mg", "6c", 0, 0, 0.3723], ["Pd", "9d", 0.5, 0, 0.5], ["Si", "3a", 0, 0, 0]], "relaxed_in": "r²SCAN", "starting_structure": "a calculated one from the Alexandria database"}, "ground_state": {"method": "r²SCAN", "program": "our DFT code", "energy_above_hull_meV_per_atom": 8, "magnetic_order": "none"}, "notes_on_the_results": {"notes": ["At Pd and Si, a coarser mesh of k-points may change the gradient by up to a quarter, or by 0.04 × 10²¹ V/m² where it is small.", "Where the asymmetry is near 1, Vzz's sign and axis say little."]}, "run_times": {"this_property": ["Our DFT code, r²SCAN single point with electric field gradients (6 atoms, 17×17×17 k-mesh): 10 s on 16 vCPUs (AMD EPYC).", "Our DFT code, r²SCAN single point with electric field gradients (6 atoms, 13×13×13 k-mesh): 18 s on 4 vCPUs (AMD EPYC).", "Together these used 3.9 vCPU-minutes."]}}